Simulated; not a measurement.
{"formula": "LiZn(CO3)(OH)", "space_group": "Pmn2_1", "property": "point defect", "of": {"defect": "Er on Li's site"}, "method": {"name": "r²SCAN supercell at one k-point, searched from several starting structures in PBEsol, corrected for its size, and set against HSE06's band edges, with the 4f electrons of Er held in the core, as many as Er³⁺ has", "program": "VASP 6.6.1, with our DFT code for the band edges and the permittivity, and pydefect 0.10.1 for the correction", "known_error": "This sort of defect wasn't checked systematically, but donors' levels deeper than 0.1 eV were 0.4 eV from measured ones on average, and anion vacancies' 0.6 eV; any level at which the 4f shell of Er gains or loses an electron is missing, and so is any charge that needs one; formation energies were 0.5 eV off for Schottky and Frenkel pairs, nearly all in halides, and a like calculation of neutral oxygen vacancies was 0.8 eV off."}, "notes": ["Charges from +2 to 0 were calculated, in a supercell of 96 atoms whose images lie 10.6 Å apart. There, at one mean-value k-point, away from Γ, VASP relaxed twelve defect structures with PBEsol, and then, with r²SCAN, the best at each charge that the defect held. A relaxation stops, often at its first step in the second functional, once it is predicted to gain under 4 meV more in the first or 8 meV in the second, and that gain is counted. One that runs out of steps may have up to 50 meV left. The size correction (after Kumagai and Oba) uses a static permittivity of 4.6 to 7.7 by axis.", "The remaining notes are on the crystal's structure and ground state.", "The gap in r²SCAN is typically 20 to 30% too narrow, by our tests."], "caution": "Some of these results are doubtful; see the notes after them.", "structure": {"cell": {"a": 3.305, "b": 5.292, "c": 9.531}, "sites": [["Li", "2a", 0, 0.1668, 0], ["Zn", "2a", 0, 0.4295, 0.338], ["H", "2a", 0, 0.6283, 0.029], ["C", "2a", 0, 0.9413, 0.2715], ["O", "2a", 0, 0.1485, 0.1996], ["O", "2a", 0, 0.5258, 0.9436], ["O", "2a", 0, 0.728, 0.2079], ["O", "2a", 0, 0.9549, 0.4061]], "relaxed_in": "r²SCAN", "starting_structure": "a calculated one from the Open Quantum Materials Database"}, "values": {"host_band_gap_eV": 5.92, "stable_charges": [2, 1, 0], "further_charges_may_be_stable": true, "transition_levels": [{"charges": "+2/+1", "above_valence_band_eV": 4.18, "below_conduction_band_eV": 1.74}, {"charges": "+1/0", "above_valence_band_eV": 4.28, "below_conduction_band_eV": 1.64}], "formation_energy_with_fermi_level_at_valence_band_top_eV": {"+2": -2.84, "+1": 1.34, "0": 5.62}, "formation_energy_with_fermi_level_in_mid_gap_eV": 3.08, "growth_for_these_energies": {"favours_the_defect": "most", "chemical_potentials_from_elements_at_0_K_eV": {"Er": -7.58, "Li": -2.86}, "in_equilibrium_with": ["H₂ gas at 1000 K and 1 bar", "solid Li₂CO₃ from the Materials Project", "solid ZnCO₃ from the Materials Project", "solid ZnO from the Materials Project", "solid Er(CO₃)(OH) (structure by analogy)"]}, "unpaired_electrons_outside_4f_shells": {"+2": 0, "+1": 1, "0": 0}, "capture_of_a_carrier": {"charge_before": 1, "captures": "hole", "zero_phonon_line_eV": 4.18, "relaxation_energy_eV": 2.27, "mean_phonon_energy_meV": 101, "huang_rhys_factor": null, "classical_barrier_to_nonradiative_capture_eV": 0.4, "emission_peak_if_radiative_eV": 1.91, "emission_width_at_300_K_eV": 1.15}}, "ground_state": {"method": "r²SCAN", "program": "our DFT code", "energy_above_hull_meV_per_atom": 0, "magnetic_order": "none"}, "notes_on_the_results": {"notes": ["Aligned by the mean electrostatic potential, HSE06's valence-band top lies 0.94 eV below r²SCAN's, and its conduction-band bottom 0.46 eV above r²SCAN's, whose gap is 4.52 eV with the supercell's settings. Unless it is said below, a deep level stays put while those edges move, so its depth changes by that edge's shift.", "At a charge of +2, it has 7 O at 2.17 to 2.62 Å, where Li had 4 O at 1.90 to 1.99 Å, and lies 0.9 Å off the site, and one Li atom has moved 0.9 Å towards the defect's site. At a charge of +1, with one unpaired electron and 56% of the atoms' spin on one C and one Er, it has 6 O at 2.11 to 2.41 Å, where Li had 4 O at 1.90 to 1.99 Å, and lies 0.8 Å off the site, and one Li atom has moved 0.9 Å towards the defect's site. At a charge of 0, it has 6 O at 2.10 to 2.45 Å, where Li had 4 O at 1.90 to 1.99 Å, and lies 0.8 Å off the site, and one Li atom has moved 0.9 Å towards the defect's site.", "At a charge of +1 the defect can capture a hole from the valence-band top, which frees 4.18 eV. The atoms then move, by 9.4 amu^½ Å in mass-weighted distance, and give 2.27 eV to phonons, so the emission peaks at 1.91 eV. Of that relaxation, 0.40 eV is the correction for the cell's size, mostly for the ions' polarisation beyond it. The motion and its forces are only those within the cell. By the forces that set off that motion, the phonons' mean energy is 101 meV, and so the Huang–Rhys factor is 22. That makes the band 1.13 eV wide at half its height in the cold, and 1.15 eV at 300 K. The two states' parabolas cross 0.40 eV up, which is the classical barrier to capture without light. Any error in HSE06's gap passes into these energies. Stiff modes rule the phonons' mean energy, and far softer ones the atoms' motion, so that Huang–Rhys factor can't be trusted. This isn't the light of a transition within Er's own d or f shells, which wasn't calculated. The hole is taken from its band's edge, though by this method it first traps itself in this crystal, by 0.85 eV, which would lower the zero-phonon line by as much. In our tests in GaN, this method's emission peaks were 0.15 to 0.9 eV too low.", "The 4f electrons of Er are held in the core, so any band edge, level or trapping that they would bring is left out. No run was made at a negative charge, since the search stops where PBEsol shows no level of the defect's own for more electrons, so such a state isn't ruled out.", "H₂ and O₂ are taken as no richer than at 1000 K and 1 bar, and all else is at 0 K. With the Fermi level less than 1.42 eV above the valence-band top its energy is below zero, so it would form until it had pushed the Fermi level back.", "The size correction reaches 1.5 eV, so the energy at a charge of +2 is less sure. The charge +1 is stable by only 0.05 eV, which is within this method's error, so it may not be stable at all. Only the nearest neighbours are listed, so longer bonds may be left out. HSE06 often makes so wide a gap too narrow, by a few tenths of an eV or, in the widest, by over 2 eV, so levels may lie further from one edge or both than is given, and one just inside the true gap may be missed. The edges' error also passes into the formation energies of charged states, and of those with a shallow or localised carrier."]}, "run_times": {"this_property": ["Our DFT code, r²SCAN single point (16 atoms, 60 k-points): 9 s on 4 vCPUs (Intel Xeon).", "Our DFT code, HSE06 single point with band energies (16 atoms, 30 k-points, bands at 3 k-points): 36 s on 16 vCPUs (AMD EPYC).", "Our DFT code, r²SCAN single point with band energies (16 atoms, 150 k-points, bands at 4 k-points): 14 s on 4 vCPUs (Intel Xeon).", "Our DFT code, r²SCAN DFPT Γ-point phonons, permittivity and Born charges with their ground state (16 atoms, 60 k-points, further k-points of its own for the field's response): 35 s on 16 vCPUs (AMD EPYC).", "pydefect, finite-size charge corrections, 11 runs: 2 to 4 s each on 4 vCPUs, summing to 30 s.", "Its runs, timed or not, include those on the perfect crystal, and any on an element, but not those behind its hull of competing phases."]}}